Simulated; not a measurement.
{"formula": "CaEuAu2In4", "space_group": "Amm2", "property": "relaxed structure and formation energy", "method": {"name": "r²SCAN", "program": "our DFT code", "known_error": "On alloys and other crystals with few anions or none in our tests, it missed measured formation enthalpies by 0.05 eV per atom and volumes by 1.5% on average. Its competing phases and elements may have used any of our builds. Put on one zero, their energies agreed within 0.13 meV per atom in nine of ten, but about one magnetic run in fifty ended in another state."}, "notes": ["A learned potential took the relaxation's first steps, and DFT finished it. No distortion of lower symmetry was looked for, except any that an order of spins or orbitals brings, so the crystal may be unstable against one.", "The values with spin–orbit coupling rest on a further run, with no atom moved and the spins started along c. All the others leave it out. In our tests on six compounds, our DFT code and VASP differed by 0.01 eV per atom on average in the coupling's effect on the formation energy.", "The hull is built from a list of measured and predicted phases of these elements, in the same method. Most of those were relaxed by a learned potential and then loosely by DFT, which in a few left the potential's cell as it was.", "In our tests the cohesive energies of 22 transition metals missed by 0.4 eV per atom on average, and a compound carries its elements' errors in proportion.", "The states at the Fermi level are averaged over about 0.1 eV.", "A label such as Au1 counts that element's sites, in the structure's order.", "Our list of phases has no other structure of this formula, so none was compared.", "r²SCAN puts Eu's filled 4f levels too high, which narrows the gap of a compound of divalent Eu or closes it, and its volume can be 5% too small.", "r²SCAN can choose the wrong magnetic order in a metal."], "caution": "Some of these results are doubtful; see the notes after them.", "values": {"formation_energy_eV_per_atom": -0.645, "energy_above_hull_meV_per_atom": 1, "cohesive_energy_eV_per_atom": 3.23, "band_gap_eV": 0.0, "states_at_fermi_level_per_eV_per_atom": 0.37, "unenhanced_sommerfeld_coefficient_mJ_per_K2_per_mol_of_atoms": 0.88, "density_g_per_cm3": 9.01, "volume_Å3_per_atom": 24.09, "magnetic_order": "antiferromagnetic", "kind_of_order_is_decided_in_this_method": false, "net_moment_μB_per_formula_unit": 0.0, "formation_energy_with_spin_orbit_eV_per_atom": -0.662, "band_gap_with_spin_orbit_eV": 0.0, "states_at_fermi_level_with_spin_orbit_per_eV_per_atom": 0.47, "dimensions_of_bonding": 3, "is_polar": true, "nearest_neighbours_Å": {"Au–In": 2.84, "Ca–Au": 3.15, "Eu–Au": 3.16}, "neighbours": {"Ca": "3 Au (1 at 3.15 and 2 at 3.30 Å) and 10 In (4 at 3.30, 2 at 3.51 and 4 at 3.61 Å)", "Eu": "3 Au (1 at 3.16 and 2 at 3.30 Å) and 10 In (4 at 3.32, 2 at 3.53 and 4 at 3.61 Å)", "Au1": "6 In (2 at 2.84 and 4 at 2.87 Å) and 3 Ca (1 at 3.15 and 2 at 3.30 Å)", "Au2": "6 In (2 at 2.84 and 4 at 2.89 Å) and 3 Eu (1 at 3.16 and 2 at 3.30 Å)", "In1": "3 Au (1 at 2.84 and 2 at 2.87 Å), 4 In (1 at 2.99, 1 at 3.09 and 2 at 3.51 Å), 2 Eu at 3.32 Å and 3 Ca (1 at 3.51 and 2 at 3.61 Å)", "In2": "3 Au (1 at 2.84 and 2 at 2.89 Å), 4 In (1 at 3.03, 1 at 3.09 and 2 at 3.51 Å), 2 Ca at 3.30 Å and 3 Eu (1 at 3.53 and 2 at 3.61 Å)"}, "lowest_mixture_of_other_formulas": [{"formula": "CaAuIn2", "space_group": "Cmcm", "share_of_atoms": 0.5, "formation_energy_eV_per_atom": -0.638, "structure_is_from": "the Materials Project"}, {"formula": "EuAuIn2", "space_group": "Cmcm", "share_of_atoms": 0.5, "formation_energy_eV_per_atom": -0.654, "structure_is_from": "the Materials Project"}], "energy_above_that_mixture_meV_per_atom": 1}, "structure": {"cell": {"a": 7.574, "b": 4.62, "c": 11.016}, "sites": [["Ca", "2a", 0, 0, 0], ["Eu", "2b", 0.5, 0, 0.151], ["Au", "2a", 0, 0, 0.2857], ["Au", "2b", 0.5, 0, 0.8645], ["In", "4c", 0.1975, 0, 0.7118], ["In", "4c", 0.2998, 0, 0.4406]], "relaxed_in": "r²SCAN", "before_relaxation": {"source": "a calculated one from the Open Quantum Materials Database", "space_group": "Amm2", "cell": {"a": 7.73, "b": 4.603, "c": 10.842}, "sites": [["Ca", "2a", 0, 0, 0], ["Eu", "2b", 0.5, 0, 0.1497], ["Au", "2a", 0, 0, 0.2863], ["Au", "2b", 0.5, 0, 0.8614], ["In", "4c", 0.1982, 0, 0.7099], ["In", "4c", 0.3001, 0, 0.4405]]}}, "notes_on_the_results": {"notes": ["The formation energy is relative to fcc Ca, distorted bcc Eu (antiferromagnetic in r²SCAN), fcc Au and tetragonal In.", "The magnetic order is undecided, since the lowest states are too close to rank with confidence."]}, "run_times": {"relaxation_and_ground_state": ["The learned potential PET-OMat, first guess at the structure, which DFT may not use (8 atoms): 8 s on 4 vCPUs (AMD EPYC).", "Our DFT code, r²SCAN single point, 2 runs (8 atoms, spin-polarised): 9 s (75 k-points) and 12 s (192 k-points, light settings) on 4 vCPUs (AMD EPYC).", "Our DFT code, r²SCAN single point, 8 runs (spin-polarised): from 16 s (16 atoms, 96 k-points, light settings) to 2.2 min (16 atoms, 288 k-points) on 16 vCPUs (Intel Xeon), summing to 6.0 min.", "Our DFT code, r²SCAN relaxation, 3 runs (8 atoms, spin-polarised): from 44 s (240 k-points, 7 steps) to 69 s (540 k-points, 5 steps) on 16 vCPUs (Intel Xeon), summing to 2.8 min.", "Our DFT code, r²SCAN single point with band energies (16 atoms, 288 k-points, bands at 202 k-points, spin-polarised): 5.0 min on 16 vCPUs (Intel Xeon).", "Our DFT code, r²SCAN single point with density of states (16 atoms, 48 k-points, 384-point k-mesh for the density of states, spin-polarised): 59 s on 16 vCPUs (Intel Xeon).", "Our DFT code, r²SCAN+SOC single point with density of states (16 atoms, 48 k-points, 384-point k-mesh for the density of states): 3.9 min on 16 vCPUs (Intel Xeon).", "Together these used 5.0 vCPU-hours."]}}